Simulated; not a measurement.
{"material": "amorphous SiO₂/largely crystalline HfO₂ with an oxide layer of 50% Be and 50% In", "family": "dipole layers between amorphous silica and largely crystalline hafnia", "design": {"dopant": "Be", "codopant": "In", "share": 50}, "added_cations_1e14_per_cm2": {"Be": 3.63, "In": 3.63}, "method": "Learned potentials made this structure. NEP89 quenched the two films, and PET-MAD relaxed them, and then, with every mass set to 25 u, melted the middle of the stack at 5000 K, held it at 3200 K for 4.5 ps, cooled it to 1400 K in 9 ps and then to 100 K, and relaxed it. r²SCAN at 500 eV (PAW, Γ point, dipole correction) then relaxed it for up to 12 steps, towards 0.12 eV/Å. Atoms tagged 0 stayed where the potentials put them, and those tagged 2 moved as one body. The undoped stacks' and crystalline oxides' values were calculated beforehand in the DFT code, with the same PAW files. A threshold shift is the vacuum step of a blank, which is the same stack with a layer of HfO₂, less this stack's.", "check_against_measurements": "This method missed its check: for six elements, differences between mean shifts were 0.32 V off, where 0.25 was allowed and predicting no change gives 0.44. That supports a large change's direction, and not its size. The other quantities are unchecked. No measured shift was compared for Be. No measured shift was compared for In.", "limits": "There is no silicon channel, gate metal or fixed charge, and the layer was put at the interface by hand. The potentials have no explicit long-range electrostatics. PET-MAD's energies favour large dipoles more than r²SCAN's do, so it probably exaggerates differences between layers. The slab's free faces can set its gap. The melt's height is fixed by an assumed volume for each oxide, which the added thickness mostly repeats.", "note": "This is one small glass. Its step scatters from glass to glass by 0.6 to 1.2 V, depending on the layer, so only the mean of many is a prediction. A state's shares are as the DFT code divides it among the atoms, and another division would give other shares.", "zero_of_the_shifts": "The blank only adds HfO₂ to HfO₂, which should shift nothing, yet its vacuum step lies 0.26 ± 0.05 V from that of the stack with no layer, for an unknown cause. So the zero of these shifts is unsure by about that much, and those from the blank were mostly more negative than the measured ones. This layer's mean shift is negative from the blank and positive from the stack with no layer, so the calculation doesn't show which way it moves a threshold.", "threshold_shift_of_all_cells_V": {"mean": -0.078, "standard_error": 0.077, "cells": 125, "mean_from_the_stack_with_no_layer": 0.182}, "r2SCAN": {"vacuum_step_hafnia_less_silica_eV": -0.136, "slab_gap_eV": 2.717, "highest_filled_state_shares": {"Si": 0.0, "O": 0.96, "Hf": 0.04, "In": 0.0, "Be": 0.0}, "lowest_empty_state_shares": {"Si": 0.04, "O": 0.54, "Hf": 0.07, "In": 0.34, "Be": 0.01}, "threshold_shift_V": -1.131, "largest_force_left_eV_per_angstrom": 0.096, "dopants": {"Be": {"effective_coordination_number": 3.49, "oxygen_bond_angstrom": 1.607, "share_of_its_oxygens_on_Si": 0.46, "share_of_its_oxygens_on_Hf": 0.77}, "In": {"effective_coordination_number": 4.86, "oxygen_bond_angstrom": 2.152, "share_of_its_oxygens_on_Si": 0.44, "share_of_its_oxygens_on_Hf": 0.72}}, "Si_O_Si_bridges": 39, "oxygens_on_one_Si": 18, "O_O_bonds": 0}, "structure_from_the_learned_potentials": {"cell_angstrom": [10.5, 10.5, 28.0], "elements": "Si O Si O O O O O O Si O O Si O O O Si O O O Si O O O Si O O O O O Si O Si Si Si Si Si Si O O O O O Si Si O O O Si O O Si O Si Si O O Si O Si O O O O Si O O O O O Si O O O O Hf O O O O Hf O O Hf O Hf Hf O O O O O Hf O Hf O Hf O Hf Hf Hf O Hf O Hf O Hf O Hf O O Hf O O Hf O Hf O O O O O O Hf Hf Hf Hf O O O O Hf O O O O O O O O O Hf O O In O In O Be O O Be O O Be Be O O O In In O", "tags": "110101100111101110000000111110101111000111001001001010011001101110010001122221121222121211112112111212122211222112112211121112211222222211112212111111111111111111", "positions_angstrom": [[7.668, 3.614, 14.648], [8.659, 0.412, 12.221], [9.562, 9.841, 6.482], [9.854, 0.644, 16.612], [8.583, 8.67, 5.874], [0.446, 6.984, 15.203], [1.273, 9.636, 15.51], [3.155, 3.699, 8.037], [9.185, 4.072, 5.778], [3.168, 5.329, 11.443], [2.593, 0.333, 10.082], [9.912, 10.475, 9.942], [7.893, 8.015, 9.663], [2.905, 9.26, 7.77], [3.942, 8.571, 10.318], [5.859, 3.332, 9.963], [2.786, 9.366, 9.414], [1.441, 1.63, 7.473], [7.373, 2.01, 5.957], [2.531, 6.176, 7.487], [7.741, 3.559, 6.408], [5.068, 5.57, 7.767], [2.299, 7.861, 5.547], [6.284, 1.317, 8.228], [10.313, 10.351, 15.257], [1.095, 3.132, 9.762], [0.253, 9.305, 12.013], [4.376, 4.375, 11.887], [7.492, 9.483, 10.306], [8.574, 0.166, 7.499], [5.72, 8.391, 14.154], [7.752, 3.458, 8.064], [3.919, 8.228, 11.925], [6.944, 2.508, 9.112], [5.792, 3.602, 11.582], [8.442, 0.29, 10.607], [7.122, 0.737, 6.972], [2.515, 6.272, 5.87], [0.587, 4.054, 7.493], [3.144, 9.304, 12.837], [5.694, 2.153, 12.302], [3.311, 5.592, 9.87], [2.121, 0.061, 5.569], [1.067, 1.28, 5.904], [8.261, 5.628, 11.485], [4.037, 5.784, 5.393], [10.129, 0.573, 5.57], [1.433, 8.538, 9.787], [3.575, 5.255, 8.322], [0.416, 9.106, 6.994], [9.567, 4.782, 10.809], [7.108, 8.424, 6.573], [8.876, 6.43, 12.747], [5.492, 5.781, 6.207], [1.964, 9.177, 6.444], [7.483, 6.641, 10.436], [5.872, 10.017, 14.296], [1.657, 3.068, 8.209], [7.347, 8.009, 8.133], [0.366, 3.842, 11.023], [9.51, 7.915, 9.857], [6.373, 9.893, 6.414], [3.131, 6.768, 12.211], [1.683, 4.614, 11.81], [0.04, 9.027, 10.39], [0.985, 2.749, 5.195], [1.237, 5.369, 5.322], [7.97, 1.752, 10.124], [6.233, 7.219, 5.941], [6.572, 4.59, 5.88], [0.334, 4.105, 5.892], [7.086, 4.563, 11.882], [4.34, 7.928, 15.055], [2.458, 8.116, 20.985], [0.695, 3.182, 22.8], [4.207, 7.002, 21.271], [5.953, 5.596, 20.786], [0.716, 1.53, 19.04], [2.19, 1.389, 16.944], [7.712, 0.376, 22.736], [7.57, 2.683, 17.689], [4.203, 3.186, 22.798], [0.702, 0.373, 22.742], [4.201, 1.751, 21.273], [2.918, 4.714, 14.376], [0.707, 6.999, 21.278], [9.407, 5.276, 18.669], [7.699, 3.185, 22.796], [0.821, 4.367, 18.776], [9.36, 9.178, 14.537], [3.713, 9.714, 17.298], [9.395, 3.523, 17.477], [9.45, 4.335, 22.373], [2.635, 4.014, 17.115], [5.897, 5.57, 18.656], [2.446, 0.339, 20.788], [9.666, 0.092, 18.622], [7.522, 4.335, 18.843], [6.133, 1.499, 14.112], [2.449, 4.334, 22.373], [2.56, 0.347, 18.603], [5.951, 2.867, 20.978], [0.411, 7.848, 17.315], [4.2, 5.626, 22.739], [0.697, 1.749, 21.271], [4.214, 8.434, 22.8], [8.891, 6.864, 14.701], [0.596, 6.798, 19.004], [5.952, 4.336, 22.367], [7.707, 8.435, 22.798], [5.958, 8.119, 20.976], [4.478, 7.83, 17.208], [6.054, 3.797, 14.424], [9.45, 5.595, 20.792], [2.58, 5.442, 18.592], [9.186, 6.592, 17.047], [9.46, 9.587, 22.369], [9.461, 8.117, 20.984], [5.606, 3.215, 17.532], [9.024, 8.854, 17.944], [0.98, 9.487, 18.425], [0.712, 8.432, 22.805], [4.806, 5.737, 16.881], [1.602, 3.28, 13.741], [0.886, 2.914, 17.299], [7.703, 1.751, 21.267], [5.96, 9.584, 22.368], [6.384, 7.704, 17.54], [5.39, 8.028, 12.582], [5.955, 0.342, 20.786], [7.698, 5.628, 22.745], [7.707, 7.002, 21.272], [4.204, 0.376, 22.741], [2.448, 2.863, 20.988], [9.456, 0.342, 20.781], [2.444, 5.591, 20.79], [2.469, 1.522, 13.556], [7.48, 2.292, 15.715], [4.175, 6.972, 19.099], [8.171, 2.619, 13.469], [0.701, 5.624, 22.75], [2.459, 9.584, 22.373], [7.97, 1.265, 18.954], [9.449, 2.869, 20.979], [3.075, 0.269, 15.405], [4.001, 1.68, 19.147], [4.423, 3.922, 15.831], [8.456, 4.924, 15.027], [9.363, 1.766, 12.979], [4.515, 1.776, 15.209], [7.021, 7.599, 14.652], [9.657, 9.936, 13.068], [0.106, 2.752, 12.231], [4.231, 4.404, 19.224], [7.923, 7.692, 17.957], [4.519, 3.011, 18.623], [10.341, 0.791, 13.898], [7.8, 6.726, 19.209], [2.397, 7.008, 17.033], [2.46, 6.704, 14.86], [1.944, 0.252, 12.037], [0.595, 3.217, 15.313]]}, "structure_after_r2SCAN": {"cell_angstrom": [10.5, 10.5, 28.0], "elements": "Si O Si O O O O O O Si O O Si O O O Si O O O Si O O O Si O O O O O Si O Si Si Si Si Si Si O O O O O Si Si O O O Si O O Si O Si Si O O Si O Si O O O O Si O O O O O Si O O O O Hf O O O O Hf O O Hf O Hf Hf O O O O O Hf O Hf O Hf O Hf Hf Hf O Hf O Hf O Hf O Hf O O Hf O O Hf O Hf O O O O O O Hf Hf Hf Hf O O O O Hf O O O O O O O O O Hf O O In O In O Be O O Be O O Be Be O O O In In O", "tags": "110101100111101110000000111110101111000111001001001010011001101110010001122221121222121211112112111212122211222112112211121112211222222211112212111111111111111111", "positions_angstrom": [[7.922, 3.617, 14.45], [8.766, 0.386, 12.188], [9.562, 9.841, 6.482], [10.165, 0.73, 16.412], [8.583, 8.67, 5.874], [0.762, 6.98, 14.926], [1.521, 9.593, 15.372], [3.155, 3.699, 8.037], [9.185, 4.072, 5.778], [3.286, 5.341, 11.422], [2.563, 0.278, 10.107], [9.992, 10.433, 9.908], [7.947, 7.996, 9.632], [2.905, 9.26, 7.77], [4.011, 8.566, 10.242], [5.912, 3.344, 9.925], [2.806, 9.342, 9.407], [1.441, 1.63, 7.473], [7.373, 2.01, 5.957], [2.531, 6.176, 7.487], [7.741, 3.559, 6.408], [5.068, 5.57, 7.767], [2.299, 7.861, 5.547], [6.284, 1.317, 8.228], [10.587, 10.338, 15.117], [1.18, 3.104, 9.753], [0.284, 9.164, 11.945], [4.483, 4.363, 11.827], [7.574, 9.453, 10.303], [8.574, 0.166, 7.499], [6.014, 8.358, 13.921], [7.752, 3.458, 8.064], [4.063, 8.25, 11.843], [6.981, 2.485, 9.108], [5.91, 3.606, 11.544], [8.525, 0.261, 10.576], [7.122, 0.737, 6.972], [2.515, 6.272, 5.87], [0.587, 4.054, 7.493], [3.28, 9.291, 12.79], [5.871, 2.132, 12.195], [3.368, 5.636, 9.857], [2.121, 0.061, 5.569], [1.067, 1.28, 5.904], [8.398, 5.598, 11.399], [4.037, 5.784, 5.393], [10.129, 0.573, 5.57], [1.493, 8.445, 9.75], [3.575, 5.255, 8.322], [0.416, 9.106, 6.994], [9.663, 4.722, 10.7], [7.108, 8.424, 6.573], [9.128, 6.371, 12.604], [5.492, 5.781, 6.207], [1.964, 9.177, 6.444], [7.577, 6.62, 10.399], [6.192, 9.972, 14.072], [1.657, 3.068, 8.209], [7.347, 8.009, 8.133], [0.477, 3.846, 10.992], [9.566, 7.892, 9.701], [6.373, 9.893, 6.414], [3.292, 6.779, 12.201], [1.787, 4.655, 11.753], [0.096, 8.956, 10.32], [0.985, 2.749, 5.195], [1.237, 5.369, 5.322], [8.031, 1.711, 10.077], [6.233, 7.219, 5.941], [6.572, 4.59, 5.88], [0.334, 4.105, 5.892], [7.209, 4.562, 11.797], [4.662, 7.908, 14.828], [2.846, 8.135, 20.716], [1.083, 3.202, 22.531], [4.595, 7.021, 21.002], [6.34, 5.615, 20.516], [1.09, 1.545, 18.792], [2.511, 1.375, 16.683], [8.099, 0.395, 22.467], [7.961, 2.7, 17.462], [4.591, 3.206, 22.529], [1.089, 0.392, 22.473], [4.588, 1.77, 21.004], [3.203, 4.696, 14.194], [1.095, 7.018, 21.009], [9.783, 5.307, 18.426], [8.086, 3.204, 22.526], [1.186, 4.391, 18.542], [9.564, 9.184, 14.476], [4.058, 9.709, 17.046], [9.761, 3.555, 17.249], [9.837, 4.354, 22.104], [2.996, 3.994, 16.895], [6.276, 5.553, 18.4], [2.833, 0.358, 20.519], [10.031, 0.085, 18.412], [7.914, 4.35, 18.62], [6.456, 1.444, 13.946], [2.836, 4.353, 22.104], [2.925, 0.361, 18.353], [6.338, 2.886, 20.709], [0.783, 7.888, 17.044], [4.587, 5.645, 22.47], [1.084, 1.768, 21.002], [4.601, 8.453, 22.53], [9.19, 6.838, 14.566], [0.966, 6.822, 18.729], [6.34, 4.355, 22.098], [8.094, 8.454, 22.528], [6.345, 8.138, 20.707], [4.858, 7.829, 16.964], [6.322, 3.807, 14.211], [9.838, 5.614, 20.523], [2.945, 5.455, 18.347], [9.533, 6.625, 16.776], [9.848, 9.606, 22.1], [9.848, 8.136, 20.715], [6.002, 3.274, 17.313], [9.386, 8.885, 17.658], [1.335, 9.503, 18.2], [1.099, 8.451, 22.536], [5.16, 5.745, 16.633], [1.905, 3.269, 13.59], [1.235, 2.917, 17.094], [8.09, 1.77, 20.998], [6.347, 9.603, 22.099], [6.764, 7.744, 17.256], [5.578, 8.051, 12.362], [6.342, 0.361, 20.516], [8.086, 5.647, 22.476], [8.094, 7.021, 21.003], [4.591, 0.395, 22.472], [2.836, 2.882, 20.719], [9.843, 0.361, 20.512], [2.831, 5.61, 20.52], [2.726, 1.49, 13.444], [7.779, 2.278, 15.495], [4.548, 6.987, 18.834], [8.433, 2.656, 13.254], [1.089, 5.643, 22.481], [2.846, 9.604, 22.104], [8.348, 1.294, 18.724], [9.837, 2.888, 20.71], [3.396, 0.223, 15.182], [4.372, 1.699, 18.864], [4.744, 3.906, 15.627], [8.702, 4.907, 14.895], [9.611, 1.758, 12.858], [4.866, 1.729, 15.045], [7.313, 7.55, 14.358], [9.762, 9.868, 12.992], [0.308, 2.72, 12.162], [4.601, 4.42, 18.985], [8.287, 7.723, 17.689], [4.902, 3.036, 18.381], [10.621, 0.701, 13.688], [8.183, 6.757, 18.932], [2.749, 7.009, 16.768], [2.778, 6.705, 14.612], [1.928, 0.175, 12.075], [0.87, 3.219, 15.12]]}, "run_times": ["melt and quench of 2 cells with the learned potential PET-MAD, 64 runs (162 atoms): 2,107 to 5,176 s each on 4 vCPUs (AMD EPYC, Intel Xeon).", "r²SCAN relaxation, 128 runs (162 atoms): 114 to 849 s each on 16 vCPUs (AMD EPYC, Intel Xeon).", "HSE06 single point, 4 runs (162 atoms): 663 to 802 s each on 16 vCPUs (Intel Xeon)."]}